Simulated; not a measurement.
{"material": "amorphous SiO₂/largely crystalline HfO₂ with an oxide layer of 50% Be and 50% Y", "family": "dipole layers between amorphous silica and largely crystalline hafnia", "design": {"dopant": "Be", "codopant": "Y", "share": 50}, "added_cations_1e14_per_cm2": {"Be": 3.63, "Y": 3.63}, "method": "Learned potentials made this structure. NEP89 quenched the two films, and PET-MAD relaxed them, and then, with every mass set to 25 u, melted the middle of the stack at 5000 K, held it at 3200 K for 4.5 ps, cooled it to 1400 K in 9 ps and then to 100 K, and relaxed it. r²SCAN at 500 eV (PAW, Γ point, dipole correction) then relaxed it for up to 12 steps, towards 0.12 eV/Å. Atoms tagged 0 stayed where the potentials put them, and those tagged 2 moved as one body. The undoped stacks' and crystalline oxides' values were calculated beforehand in the DFT code, with the same PAW files. A threshold shift is the vacuum step of a blank, which is the same stack with a layer of HfO₂, less this stack's.", "check_against_measurements": "This method missed its check: for six elements, differences between mean shifts were 0.32 V off, where 0.25 was allowed and predicting no change gives 0.44. That supports a large change's direction, and not its size. The other quantities are unchecked. No measured shift was compared for Be. Measured with Y alone, in other stacks: −0.14 V for 0.1 nm of its oxide, and −0.22 V for 0.7 nm (Zheng et al., IEEE Transactions on Electron Devices, 2022).", "limits": "There is no silicon channel, gate metal or fixed charge, and the layer was put at the interface by hand. The potentials have no explicit long-range electrostatics. PET-MAD's energies favour large dipoles more than r²SCAN's do, so it probably exaggerates differences between layers. The slab's free faces can set its gap. The melt's height is fixed by an assumed volume for each oxide, which the added thickness mostly repeats.", "note": "This is one small glass. Its step scatters from glass to glass by 0.6 to 1.2 V, depending on the layer, so only the mean of many is a prediction. A state's shares are as the DFT code divides it among the atoms, and another division would give other shares.", "zero_of_the_shifts": "The blank only adds HfO₂ to HfO₂, which should shift nothing, yet its vacuum step lies 0.26 ± 0.05 V from that of the stack with no layer, for an unknown cause. So the zero of these shifts is unsure by about that much, and those from the blank were mostly more negative than the measured ones. This layer's mean shift is negative from the blank and positive from the stack with no layer, so the calculation doesn't show which way it moves a threshold.", "threshold_shift_of_all_cells_V": {"mean": -0.148, "standard_error": 0.07, "cells": 128, "mean_from_the_stack_with_no_layer": 0.117}, "r2SCAN": {"vacuum_step_hafnia_less_silica_eV": -1.675, "slab_gap_eV": 3.738, "highest_filled_state_shares": {"O": 0.94, "Si": 0.04, "Hf": 0.0, "Be": 0.01, "Y": 0.0}, "lowest_empty_state_shares": {"O": 0.39, "Si": 0.0, "Hf": 0.61, "Be": 0.0, "Y": 0.0}, "threshold_shift_V": 0.504, "largest_force_left_eV_per_angstrom": 0.524, "dopants": {"Be": {"effective_coordination_number": 3.16, "oxygen_bond_angstrom": 1.577, "share_of_its_oxygens_on_Si": 0.62, "share_of_its_oxygens_on_Hf": 0.46}, "Y": {"effective_coordination_number": 5.41, "oxygen_bond_angstrom": 2.301, "share_of_its_oxygens_on_Si": 0.3, "share_of_its_oxygens_on_Hf": 0.85}}, "Si_O_Si_bridges": 39, "oxygens_on_one_Si": 18, "O_O_bonds": 0}, "structure_from_the_learned_potentials": {"cell_angstrom": [10.5, 10.5, 28.0], "elements": "O O O O O Si Si O O O O O O O Si O O Si O O O Si Si Si Si O O Si O O O Si O Si O O O O O O O Si O O O Si O Si O O Si Si O O Si O Si O O Si Si O O O Si O Si O O Si O Si Hf Hf Hf Hf Hf O O O O Hf O O Hf O Hf Hf Hf O O O O Hf O Hf O O O O O O O O O O O O O O O Hf Hf O Hf O Hf O O O Hf O Hf O O O O Hf O Hf O Hf Hf Hf O O O O O O O O O Hf Be Y Y Be O O O Y O Y O O O Be O O O Be", "tags": "111011110011111000011110100010110000011011011000010000010010110001100001212121212122212122111222111222212211211212212212111122111111212212212211111111111111111111", "positions_angstrom": [[4.069, 0.861, 16.982], [0.288, 10.136, 11.882], [1.944, 4.462, 9.918], [6.349, 4.383, 5.597], [6.889, 8.981, 9.129], [0.458, 8.63, 11.251], [1.665, 3.633, 11.303], [1.904, 8.286, 10.586], [3.03, 7.819, 5.95], [0.044, 4.913, 8.328], [10.425, 0.472, 9.474], [5.265, 4.615, 13.336], [5.322, 0.089, 10.773], [0.479, 4.467, 12.094], [5.476, 1.483, 16.287], [4.617, 9.996, 6.118], [5.6, 1.878, 5.604], [1.66, 4.864, 8.384], [2.139, 3.711, 7.352], [10.476, 7.521, 12.323], [5.362, 7.964, 10.958], [4.019, 4.98, 12.351], [2.475, 9.181, 9.27], [7.954, 4.515, 5.862], [5.922, 6.486, 10.691], [3.749, 8.804, 8.298], [10.024, 2.492, 7.283], [2.183, 3.877, 5.731], [6.803, 2.666, 9.756], [4.959, 3.397, 7.677], [1.29, 1.132, 17.055], [8.062, 2.779, 10.747], [3.728, 3.622, 5.301], [8.817, 10.15, 5.998], [9.662, 0.844, 5.266], [1.021, 2.878, 5.136], [1.15, 9.013, 8.296], [6.224, 8.132, 16.769], [6.514, 6.405, 9.161], [2.187, 6.271, 7.789], [7.209, 6.241, 11.725], [5.709, 7.597, 15.245], [5.723, 0.973, 8.076], [9.825, 8.457, 9.997], [2.753, 0.097, 9.888], [6.803, 7.678, 8.148], [1.872, 5.429, 5.322], [10.202, 9.527, 8.78], [5.679, 7.827, 6.979], [6.512, 0.415, 15.662], [5.149, 3.364, 6.049], [10.038, 2.383, 5.655], [9.385, 9.998, 7.499], [8.171, 4.303, 7.477], [5.798, 0.552, 6.494], [4.197, 2.257, 9.898], [9.48, 3.697, 8.225], [8.848, 3.365, 5.115], [8.905, 1.485, 11.219], [4.233, 8.568, 6.784], [6.242, 9.32, 10.639], [9.176, 3.595, 9.812], [7.244, 10.468, 6.114], [8.555, 5.945, 5.345], [9.135, 7.288, 6.064], [1.046, 2.143, 11.185], [5.401, 2.364, 8.896], [8.223, 7.359, 7.423], [0.26, 7.228, 6.242], [1.817, 6.752, 6.277], [8.934, 8.699, 5.263], [10.444, 0.974, 10.993], [0.848, 1.319, 22.448], [7.565, 6.406, 17.386], [3.443, 3.07, 21.364], [10.239, 8.26, 18.696], [8.691, 6.569, 21.34], [6.247, 6.681, 18.907], [2.326, 4.818, 21.068], [3.608, 6.731, 19.18], [7.572, 4.82, 21.056], [5.022, 1.135, 18.91], [4.814, 3.074, 22.837], [7.256, 10.064, 22.874], [6.108, 1.318, 22.46], [8.88, 10.096, 19.046], [3.444, 6.571, 21.361], [8.847, 2.315, 15.237], [8.689, 10.069, 21.339], [2.0, 3.067, 22.885], [1.665, 6.717, 15.185], [8.895, 6.563, 19.212], [6.315, 1.944, 17.64], [6.108, 4.819, 22.457], [10.058, 3.069, 22.815], [0.852, 4.817, 22.45], [4.9, 2.86, 15.687], [7.432, 9.413, 11.756], [6.231, 4.878, 17.055], [4.853, 1.326, 20.878], [4.854, 8.32, 20.877], [7.257, 6.57, 22.871], [1.999, 6.57, 22.877], [6.236, 9.952, 18.648], [7.572, 8.319, 21.053], [10.1, 1.323, 20.859], [9.107, 5.161, 17.011], [0.877, 3.244, 18.344], [10.101, 8.323, 20.86], [10.404, 3.252, 14.588], [9.005, 3.016, 19.228], [6.11, 8.317, 22.455], [7.158, 5.017, 13.502], [7.256, 3.07, 22.873], [0.852, 8.32, 22.448], [0.865, 6.446, 18.43], [3.441, 10.072, 21.36], [4.812, 10.072, 22.832], [4.76, 5.398, 10.94], [1.998, 10.07, 22.881], [2.263, 10.025, 17.677], [8.748, 8.978, 14.63], [7.746, 9.952, 17.287], [8.79, 8.207, 17.224], [10.059, 6.57, 22.815], [4.812, 6.571, 22.837], [3.846, 2.852, 19.02], [5.011, 8.241, 18.719], [3.139, 6.15, 12.971], [2.388, 6.824, 17.087], [9.026, 1.106, 16.928], [10.083, 4.768, 18.692], [8.69, 3.07, 21.34], [10.263, 1.408, 18.615], [2.325, 1.322, 21.065], [10.101, 4.818, 20.862], [7.347, 3.637, 15.025], [2.328, 8.323, 21.067], [4.851, 4.824, 20.877], [0.889, 10.085, 19.107], [10.056, 10.075, 22.814], [7.572, 1.319, 21.062], [4.251, 6.896, 15.334], [7.391, 9.915, 13.651], [4.039, 0.782, 10.282], [2.622, 2.898, 17.03], [9.381, 5.809, 11.289], [3.039, 6.624, 14.371], [1.012, 8.567, 17.057], [3.672, 10.1, 19.261], [9.269, 5.526, 13.577], [4.786, 4.934, 18.649], [5.803, 8.773, 14.179], [10.106, 7.346, 14.556], [6.955, 6.494, 15.008], [7.938, 3.777, 12.009], [3.042, 3.683, 12.134], [6.078, 3.896, 15.915], [8.332, 1.176, 13.832], [3.112, 4.959, 17.159], [3.579, 8.474, 17.283], [10.32, 4.301, 13.512]]}, "structure_after_r2SCAN": {"cell_angstrom": [10.5, 10.5, 28.0], "elements": "O O O O O Si Si O O O O O O O Si O O Si O O O Si Si Si Si O O Si O O O Si O Si O O O O O O O Si O O O Si O Si O O Si Si O O Si O Si O O Si Si O O O Si O Si O O Si O Si Hf Hf Hf Hf Hf O O O O Hf O O Hf O Hf Hf Hf O O O O Hf O Hf O O O O O O O O O O O O O O O Hf Hf O Hf O Hf O O O Hf O Hf O O O O Hf O Hf O Hf Hf Hf O O O O O O O O O Hf Be Y Y Be O O O Y O Y O O O Be O O O Be", "tags": "111011110011111000011110100010110000011011011000010000010010110001100001212121212122212122111222111222212211211212212212111122111111212212212211111111111111111111", "positions_angstrom": [[3.382, 0.628, 16.397], [0.225, 10.094, 11.898], [1.868, 4.441, 9.94], [6.349, 4.383, 5.597], [6.862, 8.982, 9.114], [0.36, 8.588, 11.248], [1.572, 3.597, 11.322], [1.813, 8.243, 10.591], [3.03, 7.819, 5.95], [0.044, 4.913, 8.328], [10.458, 0.463, 9.475], [5.024, 4.584, 13.361], [5.368, 0.031, 10.95], [0.419, 4.413, 12.18], [4.792, 1.364, 15.772], [4.617, 9.996, 6.118], [5.6, 1.878, 5.604], [1.66, 4.864, 8.384], [2.139, 3.711, 7.352], [10.295, 7.512, 12.314], [5.301, 7.881, 10.849], [3.897, 4.898, 12.208], [2.466, 9.14, 9.296], [7.954, 4.515, 5.862], [5.894, 6.41, 10.595], [3.749, 8.804, 8.298], [10.024, 2.492, 7.283], [2.183, 3.877, 5.731], [6.806, 2.661, 9.689], [4.959, 3.397, 7.677], [0.599, 0.697, 16.484], [8.056, 2.722, 10.676], [3.728, 3.622, 5.301], [8.817, 10.15, 5.998], [9.662, 0.844, 5.266], [1.021, 2.878, 5.136], [1.15, 9.013, 8.296], [5.704, 7.93, 16.336], [6.49, 6.365, 9.081], [2.187, 6.271, 7.789], [7.181, 6.189, 11.605], [5.308, 7.482, 14.764], [5.723, 0.973, 8.076], [9.769, 8.464, 9.964], [2.817, 0.004, 9.993], [6.803, 7.678, 8.148], [1.872, 5.429, 5.322], [10.202, 9.527, 8.78], [5.679, 7.827, 6.979], [5.903, 0.312, 15.243], [5.149, 3.364, 6.049], [10.038, 2.383, 5.655], [9.385, 9.998, 7.499], [8.171, 4.303, 7.477], [5.798, 0.552, 6.494], [4.234, 2.186, 9.928], [9.48, 3.697, 8.225], [8.848, 3.365, 5.115], [8.832, 1.399, 11.164], [4.233, 8.568, 6.784], [6.229, 9.228, 10.631], [9.21, 3.533, 9.801], [7.244, 10.468, 6.114], [8.555, 5.945, 5.345], [9.135, 7.288, 6.064], [0.958, 2.108, 11.226], [5.389, 2.356, 8.881], [8.223, 7.359, 7.423], [0.26, 7.228, 6.242], [1.817, 6.752, 6.277], [8.934, 8.699, 5.263], [10.39, 0.925, 11.0], [0.227, 0.886, 21.916], [6.928, 5.966, 16.856], [2.822, 2.637, 20.831], [9.628, 7.844, 18.192], [8.07, 6.136, 20.808], [5.624, 6.278, 18.347], [1.705, 4.385, 20.535], [3.016, 6.289, 18.592], [6.95, 4.387, 20.523], [4.301, 0.829, 18.361], [4.192, 2.641, 22.304], [6.635, 9.631, 22.341], [5.487, 0.885, 21.927], [8.3, 9.593, 18.47], [2.823, 6.138, 20.828], [8.49, 2.395, 15.176], [8.068, 9.636, 20.807], [1.379, 2.634, 22.352], [1.24, 6.395, 14.725], [8.292, 6.121, 18.688], [5.429, 1.956, 17.175], [5.487, 4.386, 21.924], [9.437, 2.636, 22.283], [0.231, 4.384, 21.918], [4.224, 2.603, 14.946], [7.442, 9.266, 11.71], [5.477, 4.684, 16.294], [4.232, 0.893, 20.346], [4.232, 7.887, 20.344], [6.636, 6.137, 22.339], [1.378, 6.137, 22.344], [5.607, 9.712, 18.069], [6.951, 7.886, 20.52], [9.479, 0.89, 20.326], [8.361, 4.487, 16.565], [0.195, 2.835, 17.677], [9.48, 7.89, 20.328], [10.334, 3.22, 14.691], [8.413, 2.597, 18.753], [5.488, 7.884, 21.923], [7.029, 4.922, 13.312], [6.635, 2.638, 22.341], [0.231, 7.888, 21.915], [0.231, 6.024, 17.876], [2.82, 9.64, 20.827], [4.191, 9.64, 22.299], [4.806, 5.251, 10.881], [1.376, 9.637, 22.348], [1.666, 9.659, 17.116], [8.116, 9.139, 14.713], [7.206, 9.568, 16.687], [8.29, 7.672, 16.673], [9.438, 6.138, 22.282], [4.191, 6.138, 22.304], [3.118, 2.484, 18.667], [4.447, 7.9, 18.186], [2.899, 6.07, 12.542], [1.843, 6.381, 16.697], [8.341, 0.902, 16.588], [9.459, 4.327, 18.216], [8.068, 2.637, 20.808], [9.676, 0.998, 18.131], [1.704, 0.889, 20.533], [9.479, 4.385, 20.33], [6.879, 3.417, 14.588], [1.706, 7.89, 20.534], [4.23, 4.391, 20.345], [0.313, 9.643, 18.564], [9.435, 9.642, 22.281], [6.951, 0.886, 20.529], [3.879, 6.769, 14.812], [6.977, 10.07, 13.435], [4.088, 0.728, 10.364], [1.698, 2.583, 16.05], [9.373, 5.732, 11.286], [2.629, 6.488, 13.952], [0.38, 8.175, 16.46], [3.033, 9.717, 18.716], [9.085, 5.447, 13.6], [4.188, 4.4, 18.031], [5.489, 8.676, 13.738], [9.664, 7.462, 14.584], [6.658, 6.453, 14.648], [7.92, 3.742, 11.903], [2.984, 3.547, 12.091], [5.266, 3.832, 14.954], [8.16, 1.195, 13.745], [2.489, 4.51, 16.579], [2.973, 8.096, 16.79], [10.285, 4.359, 13.638]]}, "run_times": ["melt and quench of 2 cells with the learned potential PET-MAD, 64 runs (162 atoms): 2,547 to 5,842 s each on 4 vCPUs (AMD EPYC, Intel Xeon).", "r²SCAN relaxation, 128 runs (162 atoms): 96 to 943 s each on 16 vCPUs (AMD EPYC, Intel Xeon).", "HSE06 single point, 4 runs (162 atoms): 410 to 901 s each on 16 vCPUs (AMD EPYC, Intel Xeon)."]}